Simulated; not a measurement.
{"formula": "Ag3AsS3", "space_group": "R3c", "property": "Pockels effect", "method": {"name": "r²SCAN perturbation theory for χ⁽²⁾, the Raman tensors, the Born charges and the vibrations at Γ, in a clamped cell at 0 K and at low optical frequency", "program": "The DFT code, with our own scripts for combining those by Veithen, Gonze and Ghosez's formula", "known_error": "The error of these figures isn't known, since our tests against measurement counted no such run."}, "notes": ["The remaining notes are on the crystal's structure and ground state.", "r²SCAN puts Cu's and Ag's filled d levels too high, so such a compound's gap is typically 0.6 to 1.1 eV too narrow, and can close."], "caution": "The crystal's structure or ground state is in some doubt; see the notes after the results.", "values": {"largest_r_pm_per_V": null, "largest_n3r_pm_per_V": null, "largest_n3r_over_the_permittivity_along_the_field_pm_per_V": null}, "structure": {"cell": {"a": 10.733, "c": 9.138}, "sites": [["Ag", "18b", 0.0374, 0.4135, 0], ["As", "6a", 0, 0, 0.1167], ["S", "18b", 0.2155, 0.0996, 0.9971]], "relaxed_in": "r²SCAN", "starting_structure": "a measured one from the Crystallography Open Database"}, "measured": ["The measured refractive index is 2.518, for light of 4,620 nm polarised along c (quoted by Durvasula and Murarka, GACIAC HB-84-01, 1984).", "The measured refractive index is 2.732, for light of 4,620 nm polarised in the basal plane (quoted by Durvasula and Murarka, GACIAC HB-84-01, 1984).", "An index that is measured with visible or near-infrared light lies above its long-wavelength limit, and the more so the nearer the light is to the gap."], "ground_state": {"method": "r²SCAN", "program": "dft", "energy_above_hull_meV_per_atom": 0, "magnetic_order": "none"}, "notes_on_the_results": {"notes": ["This run failed a check, so its figures are only in these notes, as calculated, and aren't given as values. A polar vibration, at 9 cm⁻¹, is too near zero to tell whether the crystal would distort, since for such a vibration a real frequency under 20 cm⁻¹ can't be told from an imaginary one. That vibration's kinetic energy is 89% Ag. The polar vibrations' springs are so weak, above all that of the one at 9 cm⁻¹, that an error of 0.06 eV/Å² in the force constants could change the result by more than a quarter.", "The electrons' response keeps r²SCAN's own gap, which is about 1.3 eV on its k-mesh, though a mesh can miss the band edges. The cell is clamped, as above its acoustic resonances, so the part that a piezoelectric strain adds is left out.", "r in pm/V, with its electrons' and its ions' parts in brackets, and x along a and z along c: r₂₂ = +6.16 (+0.81, +5.35), r₁₃ = +2.16 (+0.70, +1.46), r₃₃ = −0.45 (−1.68, +1.23), r₅₁ = +0.08 (+0.86, −0.78), and symmetry gives the rest.", "The largest coefficient for any polarisation of the light and direction of the field is 6.53 pm/V, for light polarised along a and a field at θ = 71° from z and φ = −90° from x. The clamped permittivity along that field is 38.3.", "Of that coefficient, taken as positive, the electrons give +1.00 pm/V and the ions +5.53. The ions' largest parts come from the vibrations at 9 cm⁻¹ (+3.74 pm/V, with its kinetic energy 89% on Ag) and 44 cm⁻¹ (+0.83 pm/V, with 83% on Ag). With the force constants stiffer by an assumed error of 0.06 eV/Å², the largest r would be about 3.78 pm/V. With them as much softer, it could change far more.", "The electrons' refractive index n at low frequency is 2.825 for light polarised across c and 2.560 along it. A field E changes the refractive index n by −n³rE/2.", "The product n³r reaches 147 pm/V, for about the same light and field as r.", "The ratio of n³r to the clamped permittivity along the field reaches 6.65 pm/V, for light polarised along a and a field at θ = 17° from z and φ = −90° from x. There n is 2.825, the clamped permittivity is 13.2, and r is 3.89 pm/V, of which the electrons give +0.91 pm/V and the ions +2.98. The ions' largest parts come from the vibrations at 9 cm⁻¹ (+1.18 pm/V, with its kinetic energy 89% on Ag) and 31 cm⁻¹ (+1.02 pm/V, with 97% on Ag). With the force constants stiffer by an assumed error of 0.06 eV/Å², the r in the largest n³r over the permittivity would be about 2.83 pm/V. With them as much softer, it could change far more.", "The remaining notes are on the crystal's structure and ground state.", "In a separate calculation of its elastic constants at 0 K, a strain lowered the structure's energy, so it came out mechanically unstable. These values are for it undistorted."]}, "run_times": {"this_property": ["r²SCAN DFPT Raman tensors and χ⁽²⁾ with their ground state (14 atoms, 4×4×4 k-mesh, further k-points of its own for the field's response): 2.8 min on 16 vCPUs (AMD EPYC).", "r²SCAN DFPT Γ-point phonons, permittivity and Born charges with their ground state (14 atoms, 54 k-points, further k-points of its own for the field's response): 77 s on 16 vCPUs (AMD EPYC).", "r²SCAN DFPT Γ-point phonons with their ground state (14 atoms, 176 k-points): 96 s on 16 vCPUs (AMD EPYC).", "Together these used 91 vCPU-minutes."]}}